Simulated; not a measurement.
{"formula": "Cu3TaNbO8", "space_group": "P1", "property": "Bader charges", "method": {"name": "r²SCAN+U (U = 3 eV on Cu), with Bader's analysis of the density", "program": "our DFT code", "known_error": "In our tests on over 100 crystals, our DFT code's and VASP's mean charges of an element differed by 0.01 e in the median, and by about 0.3 e at most, in perchlorates, where our DFT code's match a calculation with all the electrons."}, "notes": ["Sites are numbered by element in the order of the structure's list, and are given only where an element's atoms differ by 0.05 e or more.", "A Bader charge is not an oxidation state: in a salt it's usually smaller, and in an alloy it also counts how the atoms share the space.", "Our own script averages the atoms' charges, and gives any maximum of the density on a bond between two like atoms of a non-metal or metalloid to those atoms.", "The values leave out spin–orbit coupling.", "The remaining notes are on the crystal's structure and ground state.", "In our tests on ten oxides and oxychlorides of divalent Cu, the gap in r²SCAN with a U missed measured ones by 0.4 eV on average, and was from 1.0 too narrow to 0.4 too wide.", "r²SCAN+U can choose the wrong magnetic order, or give one to a crystal that really has none."], "structure": {"cell": {"a": 5.195, "b": 5.472, "c": 6.019, "alpha": 73.27, "beta": 83.02, "gamma": 66.13}, "sites": [["Cu", "1a", 0, 0, 0], ["Cu", "1a", 0.0803, 0.8533, 0.5279], ["Cu", "1a", 0.5393, 0.9269, 0.7649], ["Ta", "1a", 0.317, 0.3888, 0.1139], ["Nb", "1a", 0.7619, 0.4645, 0.4178], ["O", "1a", 0.1785, 0.1872, 0.3966], ["O", "1a", 0.2762, 0.1834, 0.9326], ["O", "1a", 0.301, 0.7233, 0.8651], ["O", "1a", 0.3687, 0.6122, 0.3603], ["O", "1a", 0.7111, 0.2358, 0.1673], ["O", "1a", 0.7798, 0.1282, 0.664], ["O", "1a", 0.8039, 0.6698, 0.5963], ["O", "1a", 0.9029, 0.6618, 0.1338]], "relaxed_in": "r²SCAN+U (U = 3 eV on Cu)", "starting_structure": "a calculated one from the Materials Project"}, "values": {"mean_charges_e": {"Cu": 1.26, "Ta": 2.98, "Nb": 2.84, "O": -1.2}, "charges_of_unlike_sites_e": {"O1": -1.24, "O2": -1.17, "O3": -1.21, "O4": -1.22, "O5": -1.24, "O6": -1.19, "O7": -1.13, "O8": -1.23}, "mean_basin_volumes_Å3": {"Cu": 9.7, "Ta": 9.4, "Nb": 9.4, "O": 12.8}}, "ground_state": {"method": "r²SCAN+U", "program": "our DFT code", "energy_above_hull_meV_per_atom": 20, "magnetic_order": "antiferromagnetic"}, "run_times": {"this_property": ["Our DFT code, r²SCAN+U single point with Bader charges (26 atoms, 144 k-points, spin-polarised): 2.7 min on 16 vCPUs (AMD EPYC)."]}}